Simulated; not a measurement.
{"formula": "CoP4O12", "space_group": "P2_1", "property": "refractive index and optical absorption", "method": {"name": "r²SCAN+U by independent particles, moved to HSE06's gap, without excitons, local fields, phonons or spin–orbit coupling", "program": "dft", "known_error": "We have no test on magnets, and in our tests on 54 other crystals with direct gaps over 1.2 eV, it missed the refractive index measured below the gap by 3% on average."}, "notes": ["The onsets share the error of HSE06's gap. In our tests on 44 magnetic insulators of 3d metals, HSE06 missed the measured gap, mostly an edge of absorption, by 0.7 eV on average, and was usually too wide.", "The remaining notes are on the crystal's structure and ground state.", "In our tests on oxides, the gap in r²SCAN with a U missed measured ones by 0.5 eV on average, and was about as often too wide as too narrow.", "r²SCAN+U can choose the wrong magnetic order, or give one to a crystal that really has none."], "caution": "Some of these results are doubtful; see the notes after them.", "values": {"refractive_index_at_long_wavelengths": 1.96, "electronic_permittivity": 3.84, "refractive_index_at_589_nm": 1.55, "refractive_index_at_589_nm_by_polarisation": {"along b": 0.96, "at 16° from a": 1.76, "at 26° from c": 1.8}, "birefringence_at_long_wavelengths": 0.602, "birefringence_at_589_nm": 0.845, "abbe_number": null, "onset_of_direct_absorption_at_1_per_μm_eV": 1.4, "onset_above_band_gap_eV": 0.0, "onset_of_direct_absorption_at_10_per_μm_eV": 1.41, "direct_absorption_at_589_nm_per_μm": 3.2, "efficiency_of_an_ideal_solar_cell_0.5_μm_thick_by_direct_absorption_percent": 33.0}, "structure": {"cell": {"a": 5.217, "b": 13.117, "c": 7.211, "beta": 100.1}, "sites": [["Co", "2a", 0.0058, -0.0011, 0.0108], ["P", "2a", 0.3263, 0.5943, 0.3748], ["P", "2a", 0.3775, 0.931, 0.3934], ["P", "2a", 0.4792, 0.3649, 0.9613], ["P", "2a", 0.4855, 0.1379, 0.9678], ["O", "2a", 0.1193, 0.5269, 0.2672], ["O", "2a", 0.1222, 0.9589, 0.274], ["O", "2a", 0.2008, 0.6925, 0.4242], ["O", "2a", 0.2236, 0.3747, 0.0236], ["O", "2a", 0.2288, 0.1269, 0.0275], ["O", "2a", 0.2888, 0.5763, 0.9339], ["O", "2a", 0.299, 0.9293, 0.9432], ["O", "2a", 0.3899, 0.8681, 0.5648], ["O", "2a", 0.4176, 0.7517, 0.0123], ["O", "2a", 0.4397, 0.3815, 0.7393], ["O", "2a", 0.4506, 0.1171, 0.7444], ["O", "2a", 0.476, 0.5398, 0.5537]], "relaxed_in": "r²SCAN+U (U = 2.3 eV on Co)", "starting_structure": "a calculated one from the Alexandria database"}, "ground_state": {"method": "r²SCAN+U", "program": "dft", "energy_above_hull_meV_per_atom": 88, "magnetic_order": "antiferromagnetic", "kind_of_order_is_decided_in_this_method": false}, "notes_on_the_results": {"notes": ["Every transition is moved up by 0.75 eV, which makes the least direct gap 1.40 eV, as in HSE06. That is also its band gap.", "The transition across r²SCAN+U's least direct gap is weak: its Kane energy 2|p|²/m is 0.15 eV, as a mean over polarisations. No transition at that point up to 3.0 eV higher has a mean Kane energy of 1 eV. But absorption is strong just above that gap, so the transition across the least direct gap doesn't describe the edge.", "Some polarisation reaches 1 per μm at 1.40 eV, and at 1.53 eV all of them do, a spread of 0.13 eV. The first polarisation lies along b and the last at 26° from a, 90° apart.", "Up to 8 eV, the mean ε₂, smoothed by 0.1 eV, has 5 peaks, of which the lowest in energy and the most prominent are 7.0 at 1.5 eV, 1.5 at 3.2 eV, 1.0 at 4.4 eV and 0.49 at 5.6 eV.", "Light of 589 nm lies above the direct gap, so the index there is the real part of a complex one, which we haven't tested and which can change fast with the wavelength. The mean index rises by 0.5202 from 656 to 486 nm, for an Abbe number of 1.1, which doesn't count, since the crystal absorbs at or near those wavelengths.", "Sunlight (AM1.5G) offers 32.7 mA/cm² above the band gap of 1.40 eV, of which a film 500 nm thick on a mirror, with no reflection at its front, absorbs 32.4. With only the radiative loss of a perfect absorber with that gap, a film's efficiency would be 33.0%. That is as uncertain as the absorption near the edge.", "The shift exceeds the gap that it corrects, so the strength of the absorption near the edge is uncertain. Where that absorption is strong, the index is uncertain too, even at long wavelengths. In a magnet one shift for all transitions is crude, and those within an ion's own shell, which colour many such crystals, are missing."]}, "run_times": {"this_property": ["HSE06 single point with band energies (68 atoms, 6 k-points, bands at 6 k-points, spin-polarised): 3.2 min on 32 vCPUs (Intel Xeon).", "r²SCAN+U single point with independent-particle optics (68 atoms, 40 k-points, 443 bands, k·p interpolation between the k-points, spin-polarised): 7.6 min on 16 vCPUs (Intel Xeon).", "r²SCAN+U single point with independent-particle optics (68 atoms, 40 k-points, 1 k-point for the optics, 107 empty bands, spin-polarised): 6.5 min on 16 vCPUs (Intel Xeon).", "Together these used 5.5 vCPU-hours."]}}